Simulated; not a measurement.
{"formula": "CuTi2O2(PO4)2", "space_group": "P2_1/c", "property": "orbital make-up of the electronic states", "method": {"name": "r²SCAN+U (U = 3 eV on Cu and 1.4 eV on Ti), with Löwdin's projections of the states", "program": "our DFT code", "known_error": "In our tests on eleven compounds of Cr to Ni, VASP's U, which acts on other orbitals than our DFT code's, gave the d states 1 to 9 points more of the valence edge, in one made the lowest empty state another band's, and moved the d states' centre up by up to 0.4 eV and the anion's p down by up to 0.6 in the five where those were compared, while another choice of orbitals often changes a share by 10 to 60% of itself."}, "notes": ["Our DFT code projects the states on free atoms' orbitals, made orthogonal by Löwdin's method, and our own script averages over energy, so counts and shares are approximate.", "A shell's centre is the mean energy of the middle 80% of its filled states, over all its element's atoms, and its marks are the means around their 10% and 90% points. Its count includes its share of the bonds, so a formally empty shell has one too.", "What a shell has below the lowest energy that is counted, as in the 2s bands of N, O and F, is left out, so its count can be short.", "Energies are from the valence-band top, and states are counted down to −12 eV. A shell may have gaps between its marks, so its centre is a mean and needn't be a level. Weight in a distant band can pull a mark far out, and the centre too.", "The U lowers the filled states of the shell that it acts on and raises the empty ones, so these figures depend on its size.", "The shares of the highest filled and the lowest empty state are means over any states that are degenerate with them. Those within 0.3 eV can differ, since a flatter band nearby can outweigh that state.", "The rest of the states lies in shells that aren't named, such as most elements' outer s, or in no orbital, as between the atoms. Most metals' empty p shells aren't projected on, so their neighbours' counts and shares take in part of that weight.", "The remaining notes are on the crystal's structure and ground state.", "A crystal with this formula and space group has been made, but this one began from another, predicted structure, and needn't have the same arrangement of atoms.", "In our tests on ten oxides and oxychlorides of divalent Cu, the gap in r²SCAN with a U missed measured ones by 0.4 eV on average, and was from 1.0 too narrow to 0.4 too wide.", "r²SCAN+U can choose the wrong magnetic order, or give one to a crystal that really has none."], "caution": "The crystal's structure or ground state is in some doubt; see the notes after the results.", "structure": {"cell": {"a": 7.269, "b": 7.097, "c": 7.446, "beta": 117.93}, "sites": [["Cu", "2a", 0, 0, 0], ["Ti", "4e", 0.2636, 0.2209, 0.796], ["P", "4e", 0.2506, 0.6326, 0.0015], ["O", "4e", 0.0577, 0.7382, 0.3974], ["O", "4e", 0.2254, 0.1551, 0.0035], ["O", "4e", 0.2424, 0.5202, 0.1732], ["O", "4e", 0.2494, 0.4995, 0.8392], ["O", "4e", 0.4424, 0.7403, 0.5886]], "relaxed_in": "r²SCAN+U (U = 3 eV on Cu and 1.4 eV on Ti)", "starting_structure": "a calculated one from the Open Quantum Materials Database"}, "values": {"filled_shells": {"Cu 3d": {"electrons_per_atom": 9.2, "centre_eV": -3.01, "lower_mark_eV": -5.2, "upper_mark_eV": -0.9}, "Ti 3d": {"electrons_per_atom": 1.9, "centre_eV": -3.31, "lower_mark_eV": -6.5, "upper_mark_eV": -1.0}, "P 3p": {"electrons_per_atom": 1.0, "centre_eV": -5.46, "lower_mark_eV": -6.5, "upper_mark_eV": -2.6}, "O 2p": {"electrons_per_atom": 5.0, "centre_eV": -2.93, "lower_mark_eV": -6.4, "upper_mark_eV": -0.7}}, "shares_within_0.3_eV_of_the_valence_band_top_percent": {"O 2p": 71, "Cu 3d": 23, "Ti 3d": 3, "the rest": 3}, "shares_within_0.3_eV_of_the_conduction_band_bottom_percent": {"Cu 3d": 63, "O 2p": 18, "Ti 3d": 13, "P 3p": 1, "the rest": 5}, "shares_of_the_highest_filled_state_percent": {"O 2p": 70, "Cu 3d": 23, "Ti 3d": 3, "the rest": 3}, "shares_of_the_lowest_empty_state_percent": {"Cu 3d": 62, "O 2p": 17, "Ti 3d": 16, "the rest": 5}}, "ground_state": {"method": "r²SCAN+U", "program": "our DFT code", "energy_above_hull_meV_per_atom": 0, "magnetic_order": "antiferromagnetic", "kind_of_order_is_decided_in_this_method": false}, "notes_on_the_results": {"notes": ["The remaining notes are on the crystal's structure and ground state.", "The magnetic order is undecided, since the lowest states are too close to rank with confidence.", "The gap depends on the order: in r²SCAN+U and on the same k-points, another state, with a net moment of 1.0 μB per formula unit, has a gap that is 0.09 eV narrower.", "The electrons with a U may settle in several states, and this is the lowest that a search found in this cell."]}, "run_times": {"this_property": ["Our DFT code, r²SCAN+U single point with density of states (30 atoms, 4×4×4 k-mesh, 648-point k-mesh for the density of states, spin-polarised): 3.8 min on 16 vCPUs (AMD EPYC)."]}}